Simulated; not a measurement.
{"formula": "VPd8Al2", "space_group": "C2/m", "property": "Bader charges", "method": {"name": "r²SCAN, with Bader's analysis of the density", "program": "our DFT code", "known_error": "In our tests on over 100 crystals, our DFT code's and VASP's mean charges of an element differed by 0.01 e in the median, and by about 0.3 e at most, in perchlorates, where our DFT code's match a calculation with all the electrons."}, "notes": ["Sites are numbered by element in the order of the structure's list, and are given only where an element's atoms differ by 0.05 e or more.", "A Bader charge is not an oxidation state: in a salt it's usually smaller, and in an alloy it also counts how the atoms share the space.", "Our own script averages the atoms' charges, and gives any maximum of the density on a bond between two like atoms of a non-metal or metalloid to those atoms.", "Electrons between the atoms, as in an electride, count as an atom's unless the density has a maximum there.", "The remaining notes are on the crystal's structure and ground state.", "r²SCAN can give a metal moments that are too large, or that the real one lacks, and can choose the wrong order."], "structure": {"cell": {"a": 13.566, "b": 4.038, "c": 6.227, "beta": 109.87}, "sites": [["V", "2a", 0, 0, 0], ["Pd", "4i", 0.1059, 0, 0.4621], ["Pd", "4i", 0.1769, 0, 0.9288], ["Pd", "4i", 0.3487, 0, 0.7903], ["Pd", "4i", 0.4598, 0, 0.2676], ["Al", "4i", 0.2836, 0, 0.3446]], "relaxed_in": "r²SCAN", "starting_structure": "a calculated one from the Alexandria database"}, "values": {"mean_charges_e": {"V": 1.27, "Pd": -0.64, "Al": 1.93}, "charges_of_unlike_sites_e": {"Pd1": -0.76, "Pd2": -0.6, "Pd3": -0.75, "Pd4": -0.45}, "mean_basin_volumes_Å3": {"V": 10.4, "Pd": 17.2, "Al": 6.0}}, "ground_state": {"method": "r²SCAN", "program": "our DFT code", "energy_above_hull_meV_per_atom": 40, "magnetic_order": "antiferromagnetic"}, "run_times": {"this_property": ["Our DFT code, r²SCAN single point with Bader charges (22 atoms, 294 k-points, spin-polarised): 7.4 min on 16 vCPUs (Intel Xeon)."]}}